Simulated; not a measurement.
{"title": "A matched pair for the selective deposition of Mo: MoCp₂H₂, with aniline as the inhibitor, on Mo(110) and on SiO₂", "precursor": "MoCp₂H₂ [bis(cyclopentadienyl)dihydridomolybdenum]", "inhibitor": "aniline", "co-reactant": "H₂ [hydrogen]", "series": ["Selective deposition: each precursor, after aniline, on two surfaces. The first is bare Mo(110), and the second is amorphous SiO₂ with 4.1 OH per nm²", "Selective deposition: MoCp₂H₂ [bis(cyclopentadienyl)dihydridomolybdenum], after each inhibitor, on two surfaces. The first is bare Mo(110), and the second is amorphous SiO₂ with 4.1 OH per nm²"], "method": "Plane-wave PAW DFT, on periodic slabs. Learned potentials quenched any glass and proposed the poses and paths, and r²SCAN+rVV10 refined the lowest, so it gives the structures, bond lengths and charges. The other functionals' energies are single points on those structures, with hybrids only where the slab has a gap. A lower pose or path may exist, and only a few sorts of first reaction were searched. On a layer those were up to three sorts at what is left of the surface, and one attack on the inhibitor.", "known_errors": "Such calculations failed our test of whether they predict a measured selectivity. A kinetic rule, which we fixed beforehand, turned their energies into a call of growth on one surface, on the other, or with no selectivity. It was right for 22 of 50 published cases (44%), where always saying “no selectivity” is right for 25. Of the 25 selective cases it got 6 and had 3 backwards, and it called 9 of the other 25 selective. Where all the functionals agreed it was right for 19 of 38. On 24 further cases it got 11, as does that same guess. This tests the slabs, the energies and that rule together, and says nothing of any one energy's accuracy. The simpler comparisons of rates that are given here weren't tested themselves, and neither they nor the methods' agreement should be read as a forecast of whether or where a film grows. Each surface is one small, ideal patch, which is taken to stay as it is. A rate is that of the most reactive site that was found, however scarce, so a face with few such sites can seem as reactive as one with many. Steps, grain boundaries, dirt, later reactions, the precursor's decomposition in the gas and the growth of nuclei are left out, so a ratio of first steps' rates isn't a film's selectivity. This method's transition states missed our check against measurements: r²SCAN+rVV10 put 18 of 19, mostly of small molecules on silicon and metals, lower against the gas than experiments do, and was off by 0.38 eV on average (76% of their mean size, or 3.7 decades in a rate at 250 °C), and rev-vdW-DF2 by 0.30 eV (59%). A second check judged r²SCAN+rVV10's mean errors by pass marks that we fixed beforehand. Its measurements are mostly of small molecules, and its desorptions mostly of weakly bound ones, near 200 K. The 55 free-energy barriers to desorption from metals were 22% off, mostly too high, which passes, but is no better than guessing one value for all (rev-vdW-DF2 was 30% off, mostly too low, and misses). Without Au and Ag r²SCAN+rVV10's error is 32%, which would miss. The 31 on bare oxides and graphite were 18% off, which passes (rev-vdW-DF2 was 29% off, and misses). The 20 prefactors of desorption were 1.5 decades off, mostly too high, which only just passes, but is no better than guessing one value for all. The 16 free-energy barriers to a first reaction on metals were 26% off, mostly too low, which misses (rev-vdW-DF2 was 26% off, mostly too low, and misses). The 14 free-energy barriers to a layer's decomposition on metals were 51% off, mostly too high, which misses, and is no better than guessing one value for all (rev-vdW-DF2 was 50% off, and misses). The worst was four times too high, in a perfect layer that left its fragments no free site, and 3 more layers gave no value. The 10 chances that a precursor reacts at a collision were 4.2 decades off, too high in 8, which misses, and is no better than guessing one value for all (rev-vdW-DF2 was 4.0 decades off, too high in 8, and misses). About half of those references are our estimates from the dose that saturates a face, whereas the calculation is for its best site. The 12 chances that H₂ or CH₄ reacts at a collision with a metal were 1.6 decades off, too high in 12, which passes (rev-vdW-DF2 was 1.0 decades off, too high in 10, and passes). The 43 full layers' densities were 27% off, which misses. On metals the outcome was right for 42 of 43 molecules that react on heating, and 18 of 27 that leave whole, which misses. Another 5 of its slowest cases hadn't ended. No rate was checked for a precursor of Mo, Ru or Hf, on a native oxide, or for any precursor on a layer. The SiO₂ slab isn't in its lowest form. The values here count from the slab as it was prepared, unless they say otherwise.", "definitions": "Energies are electronic ones, in eV, with no zero-point term. A binding energy, a top and a reaction energy count from the surface and the molecule apart, and are negative where they lie lower. A reaction's top is its highest saddle, or what stands in for one, and its products may lie higher still. Its barrier is that top above the whole molecule's bound state, as it's given. No barrier was searched between that state and the gas or a path's start, so the desorption barrier is taken as the binding's size. A reaction's values are those of the site where its path was followed, and its product may lie lower at another. A table of the fastest reaction's rates takes each method's own fastest at each temperature. But on a layer each reaction's way in from the gas was followed too, and gives the top where it's the harder step. A layer's loss counts from the intact layer, with any co-reactant apart. It's that of one of the better-held molecules, so a weaker one may go sooner, and the last ones later. A method that has no value for it is given r²SCAN+rVV10's in the fates. Those and the uptakes are a freshly dosed layer's, before any co-reactant. A star marks what is bound to the surface, and ·H a molecule or ligand that has taken up a hydrogen.", "rates": {"about": "Rates are by transition-state theory, from each named method's energies on r²SCAN+rVV10's structures, with a value for each temperature. The spread is the range of the methods' logarithms. rev-vdW-DF2 and optB88-vdW are close kin, so their agreement shows little. Gases are ideal, with their translation, rigid rotation, symmetry number and spin. Calculated vibrations are r²SCAN+rVV10's harmonic ones, of the whole molecule and of the surface's light atoms that it engages. A small imaginary one counts as real, and any under 50 cm⁻¹ is raised to that. Estimated vibrations come from a rule of ours, which turns a gas's rigid motions into soft vibrations and is fitted to calculated ones, so their prefactors are only typical ones. On 919 calculated states, most of them outside that fit, it misses the free energy's thermal part by 12% on average (about 13-fold in a rate at 280 °C), and by far more with bulky ligands, so it's shifted to match a like calculated state where there is one. For a bulky precursor that is bonded or reacting on an insulator's layer, that shift instead comes from fits of ours to how tightly its structure is held, made on about 4,000 calculated states. With each face left out in turn, they miss those states' thermal part by 5% on average (about threefold in a rate at 250 °C). They're less sure in the most crowded states, and at a top that is no saddle. On a conductor's layer the same fits are used, and are less sure, since they were made on insulators. They're corrected there by half of their mean miss on the clean face, for that precursor or else for others. Every site is taken to cover 0.2 nm², to match the calculated one, to ignore its neighbours and to trap each molecule that strikes it while it's empty. Desorption follows from that by detailed balance. “At once” marks a constant over kT/h, about 10¹³ s⁻¹, where this theory fails and no spread is given. A reaction's rate is how fast an unreacted site is converted for good, if that were its only reaction. A product can fall back until its by-product leaves, or until a further step uses it up, which is assumed to take a second. Only the time that a site spends unreacted is counted, so a rate can exceed that step's. A layer's group that leaves as a molecule counts as lost only once it's in the gas. An H atom that splits off an arriving molecule on a metal is assumed not to return. The rate includes the wait for a molecule, so it can't exceed the collisions, and methods that all reach that limit may still differ on the barrier. Tunnelling, other conformers and a weakly bound molecule's free gliding are left out, so the spread isn't the whole error. These are single steps on an ideal face, and not rates of growth.", "celsius": [150, 250, 350], "pressures_Pa": {"precursor": 10, "inhibitor": 100, "co-reactant": 100}}, "surfaces": {"Mo(110)": {"is": "bare Mo(110)", "work_function_eV": {"r²SCAN+rVV10": 4.74}}, "SiO₂": {"is": "amorphous SiO₂ with 4.1 OH per nm²", "note": "This is one patch of 1.5 nm² of one glass, whose sites differ from each other and from other patches'. It has strained small rings, and hollows about 5 Å deep.", "slab's_band_edges_from_the_vacuum_eV": {"r²SCAN+rVV10": {"highest_filled": -8.15, "lowest_empty": -1.93}, "HSE06-D3(BJ)": {"highest_filled": -9.09, "lowest_empty": -1.75}}}}, "precursor_on_the_clean_surfaces": {"Mo(110)": {"doubts": ["Some of these results are doubtful; see the notes after them."], "whole_molecule": {"held_by": "4 bonds between its Mo and the face's Mo, 7 bonds between its C and the face's Mo and 2 bonds between its H and the face's Mo", "shortest_distances_Å": {"its Mo to the face's Mo": 2.64, "its C to the face's Mo": 2.18, "its H to the face's Mo": 1.93}, "its_most_stretched_bond": "Mo–C, by 85%", "bader_charge_of_the_bound_molecule_e": -1.65, "binding_energy_eV": {"r²SCAN+rVV10": -3.6, "rev-vdW-DF2": -3.22, "optB88-vdW": -3.04, "spread": "0.56 eV (16%)"}, "vibrations": "calculated", "desorption": {"log10_prefactor_per_second_at_250_C": 18.3, "log10_rate_constant_per_second": {"r²SCAN+rVV10": [-25.8, -17.3, -11.6], "rev-vdW-DF2": [-21.2, -13.6, -8.5], "optB88-vdW": [-19.2, -12.0, -7.1], "spread": [6.6, 5.3, 4.5]}}}, "fastest_reaction_by_r²SCAN+rVV10_at_250_C": {"equation": "MoCp₂H₂ → MoH(C₅H₅)₂* + H*", "doubts": ["Some of these results are doubtful; see the notes after them."], "sort": "scission of its Mo–H bond", "lengths_at_its_top_Å": {"Mo–H, parting": 1.85}, "bader_charge_of_the_gas's_atoms_at_its_end_e": -1.76, "reaction_energy_eV": {"r²SCAN+rVV10": -4.38, "rev-vdW-DF2": -3.92, "optB88-vdW": -3.73, "spread": "0.65 eV (15%)"}, "vibrations": "calculated", "log10_prefactor_per_second_at_250_C": 12.9, "notes_on_the_results": {"doubts": ["Another proposed path, which might be lower, came to nothing in DFT.", "Its saddle is very loose, or another motion's."]}}, "other_reactions": [{"equation": "MoCp₂H₂ → C₁₀H₁₁Mo* + H*, by C–H scission", "r²SCAN+rVV10": {"reaction_energy_eV": -3.77}}], "notes_on_the_results": {"doubts": ["The bound molecule has a bond far longer than in the gas (Mo–C, by 85%), so it's only loosely called whole. Its binding, and the barriers that count from it, are those of a molecule that has already opened or partly come apart."]}}, "SiO₂": {"cell": "1.45 nm², 101 atoms before the gas, 1×1 k-points and 540 eV", "whole_molecule": {"held_by": "3 dihydrogen bonds between its H and the face's H", "shortest_distances_Å": {"its H to the face's H": 1.71}, "bader_charge_of_the_bound_molecule_e": 0.11, "binding_energy_eV": {"r²SCAN+rVV10": -1.25, "rev-vdW-DF2": -1.16, "optB88-vdW": -1.42, "HSE06-D3(BJ)": -1.36, "ωB97M-V": -1.31, "spread": "0.26 eV (21%)"}, "vibrations": "calculated", "desorption": {"log10_prefactor_per_second_at_250_C": 17.3, "log10_rate_constant_per_second": {"r²SCAN+rVV10": [3.9, 6.5, 8.2], "rev-vdW-DF2": [5.0, 7.4, 9.0], "optB88-vdW": [1.9, 4.9, 6.9], "HSE06-D3(BJ)": [2.5, 5.4, 7.3], "ωB97M-V": [3.2, 5.9, 7.7], "spread": [3.1, 2.5, 2.1]}}}, "fastest_reaction_by_r²SCAN+rVV10_at_250_C": {"equation": "O–H* + MoCp₂H₂ → O–MoH(C₅H₅)₂* + H₂", "doubts": ["Some of these results are doubtful; see the notes after them."], "sort": "exchange of its H with the face's O–H", "lengths_at_its_top_Å": {"O–H, parting": 2.14, "Mo–H, parting": 2.48, "H–H, forming": 0.76, "Mo–O, forming": 2.92}, "reaction_energy_with_the_by_product_in_the_gas_eV": {"r²SCAN+rVV10": -0.87, "rev-vdW-DF2": -0.86, "optB88-vdW": -1.23, "HSE06-D3(BJ)": -0.81, "ωB97M-V": -0.92, "spread": "0.42 eV (48%)"}, "desorption_barrier_of_the_by_product_eV": {"r²SCAN+rVV10": 0.06, "rev-vdW-DF2": 0.06, "optB88-vdW": 0.08, "HSE06-D3(BJ)": 0.08, "ωB97M-V": 0.08, "spread": "0.02 eV"}, "vibrations": "calculated", "log10_prefactor_per_second_at_250_C": 13.0, "notes_on_the_results": {"doubts": ["Bonds changed as its surface was relaxed, so that may differ from its description."]}}, "other_reactions": [{"equation": "O–H* + MoCp₂H₂ → O–MoH₂(C₅H₅)* + CpH", "r²SCAN+rVV10": {"reaction_energy_with_the_by_product_in_the_gas_eV": 1.22}}]}}, "inhibitor_on_the_clean_surfaces": {"Mo(110)": {"whole_molecule": {"held_by": "10 bonds between its C and the face's Mo and 1 bond between its N and the face's Mo", "shortest_distances_Å": {"its C to the face's Mo": 2.2, "its N to the face's Mo": 2.3}, "its_most_stretched_bond": "C–C, by 5%", "bader_charge_of_the_bound_molecule_e": -0.97, "binding_energy_eV": {"r²SCAN+rVV10": -3.47, "rev-vdW-DF2": -3.16, "optB88-vdW": -2.94, "spread": "0.53 eV (15%)"}, "vibrations": "calculated", "desorption": {"log10_prefactor_per_second_at_250_C": 19.2, "log10_rate_constant_per_second": {"r²SCAN+rVV10": [-22.3, -14.3, -9.0], "rev-vdW-DF2": [-18.6, -11.3, -6.4], "optB88-vdW": [-16.0, -9.2, -4.7], "spread": [6.3, 5.1, 4.3]}}}, "fastest_reaction_by_r²SCAN+rVV10_at_250_C": {"equation": "aniline → NHPh* + H*, by N–H scission", "doubts": ["Some of these results are doubtful; see the notes after them."], "sort": "scission of its N–H bond", "lengths_at_its_top_Å": {"N–H, parting": 1.4}, "bader_charge_of_the_gas's_atoms_at_its_end_e": -1.69, "reaction_energy_eV": {"r²SCAN+rVV10": -3.72, "rev-vdW-DF2": -3.34, "optB88-vdW": -3.16, "spread": "0.56 eV (15%)"}, "vibrations": "calculated", "log10_prefactor_per_second_at_250_C": 13.4, "notes_on_the_results": {"doubts": ["By r²SCAN+rVV10 at 250 °C its H could return within a second, so its rate holds only if that H is carried off.", "Its reaction energy is that of a lower form of the product, to which no way was calculated."]}}, "other_reactions": [{"equation": "aniline → C₆H₆N* + H*, by C–H scission", "r²SCAN+rVV10": {"reaction_energy_eV": -3.48}}]}, "SiO₂": {"cell": "1.45 nm², 101 atoms before the gas, 1×1 k-points and 540 eV", "whole_molecule": {"held_by": "1 hydrogen bond between its N and the face's H", "shortest_distances_Å": {"its N to the face's H": 1.73}, "bader_charge_of_the_bound_molecule_e": 0.11, "binding_energy_eV": {"r²SCAN+rVV10": -1.13, "rev-vdW-DF2": -1.03, "optB88-vdW": -1.3, "HSE06-D3(BJ)": -1.16, "ωB97M-V": -1.17, "spread": "0.27 eV (24%)"}, "vibrations": "calculated", "desorption": {"log10_prefactor_per_second_at_250_C": 17.4, "log10_rate_constant_per_second": {"r²SCAN+rVV10": [5.1, 7.5, 9.0], "rev-vdW-DF2": [6.3, 8.5, 9.9], "optB88-vdW": [3.1, 5.8, 7.7], "HSE06-D3(BJ)": [4.7, 7.2, 8.8], "ωB97M-V": [4.7, 7.1, 8.7], "spread": [3.2, 2.7, 2.2]}}}, "fastest_reaction_by_r²SCAN+rVV10_at_250_C": {"equation": "OH* + aniline → NHPh* + H₂O", "doubts": ["Some of these results are doubtful; see the notes after them."], "sort": "condensation of its N–H with the face's O–H group", "lengths_at_its_top_Å": {"N–H, parting": 1.34, "O–H, parting": 1.34, "Si–N, forming": 1.85, "H–O, forming": 1.18}, "desorption_barrier_of_the_by_product_eV": {"r²SCAN+rVV10": 0.5, "rev-vdW-DF2": 0.38, "optB88-vdW": 0.46, "HSE06-D3(BJ)": 0.39, "ωB97M-V": 0.47, "spread": "0.12 eV (24%)"}, "vibrations": "calculated", "log10_prefactor_per_second_at_250_C": 11.8, "notes_on_the_results": {"doubts": ["An approximate top stands in for its transition state, so its rate is rough.", "Its top is a saddle that a separate search of ours found, and wasn't converged again here."]}}, "other_reactions": [{"equation": "aniline → NHPh* + H*, by N–H scission, opening one of the face's Si–O bonds", "r²SCAN+rVV10": {"reaction_energy_eV": -0.46}, "notes_on_the_results": {"doubts": ["At 250 °C its product mostly falls back."]}}]}}, "inhibitor_layers": {"Mo(110)": {"form": "a layer of C₆H₆N from aniline, held by N–Mo and C–Mo bonds (aniline → C₆H₆N* + ½ H₂)", "molecules_in_the_cell": 4, "molecules_per_nm2": 2.6, "height_Å": 2.8, "bonds_to_the_face": {"N–Mo": {"for_each_molecule": 2.2, "mean_Å": 2.29}, "C–Mo": {"for_each_molecule": 9.5, "mean_Å": 2.43}}, "share_of_the_face_hidden_from_above": 0.93, "widest_opening_from_above_Å": 1.1, "widest_opening_with_one_missing_Å": 4.7, "energy_of_adding_the_first_eV": {"r²SCAN+rVV10": -3.3, "rev-vdW-DF2": -3.06, "optB88-vdW": -2.84, "spread": "0.46 eV (14%)"}, "loss_by_H₂": {"equation": "C₆H₆N* + H₂ → aniline + H*", "doubts": ["Some of these results are doubtful; see the notes after them."], "note": "In r²SCAN+rVV10 its top is crossed far faster than this, and the rate is set by the escape of what leaves.", "reaction_energy_with_the_by_product_adsorbed_eV": {"r²SCAN+rVV10": -0.27, "rev-vdW-DF2": -0.11, "optB88-vdW": -0.04, "spread": "0.23 eV (85%)"}, "reaction_energy_with_the_by_product_in_the_gas_eV": {"r²SCAN+rVV10": 2.42, "rev-vdW-DF2": 2.2, "optB88-vdW": 2.02, "spread": "0.40 eV (17%)"}, "the_same_with_the_product_settled_to_a_lower_form_which_the_rates_do_not_use_eV": {"r²SCAN+rVV10": 2.03, "rev-vdW-DF2": 1.83, "optB88-vdW": 1.66, "spread": "0.37 eV (18%)"}, "vibrations": "calculated", "notes_on_the_results": {"doubts": ["A stretch of its way has no located saddle, and a higher one may lie there.", "One of its bonds parts where no saddle was located, so its saddle is that of another stage.", "The layer is crowded, in that its weakest molecule gains 0.5 eV less than a lone one in r²SCAN+rVV10. Any one molecule's loss can relieve that, so a fast loss may only thin the layer."]}}}, "SiO₂": {"form": "a layer of C₆H₆N from aniline, held by N–Si bonds, in place of some of the face's OH (aniline + OH* → C₆H₆N* + H₂O)", "molecules_in_the_cell": 5, "molecules_per_nm2": 3.4, "height_Å": 3.9, "bonds_to_the_face": {"N–Si": {"mean_Å": 1.7}}, "hydrogen_bonds": {"the face's O–H to its N": {"for_each_molecule": 0.2, "mean_Å": 1.78}, "its N–H to the face's O": {"for_each_molecule": 0.2, "mean_Å": 2.17}}, "share_of_the_face_hidden_from_above": 0.81, "widest_opening_from_above_Å": 3.2, "widest_opening_with_one_missing_Å": 4.3, "energy_of_adding_the_first_eV": {"r²SCAN+rVV10": 0.11, "rev-vdW-DF2": 0.12, "optB88-vdW": -0.07, "HSE06-D3(BJ)": -0.05, "ωB97M-V": 0.0, "spread": "0.19 eV (173%)"}, "notes_on_the_results": {"doubts": ["By r²SCAN+rVV10 this form wouldn't be taken up in 100 s at 100 Pa and then stay for a second, between 100 and 300 °C, so the layer may not form.", "At 200 °C, with the inhibitor at 100 Pa and what it gives off at 0.1 Pa, this layer's free energy is about 0.4 eV a cell above that of a layer of 1 molecule, by r²SCAN+rVV10 and a lone molecule's thermal terms. So it would fill only with more of the inhibitor, or less of that gas."]}}}, "precursor_on_a_full_layer": {"SiO₂": "It wasn't calculated, since this layer isn't shown to stay at any of these temperatures, by any of the methods."}, "precursor_on_a_layer_with_one_molecule_missing": {"Mo(110)": {"not_searched": ["No further reaction was searched, since in the learned potential the precursor reacts freely with the face itself."], "whole_molecule": {"held_by": "bonding of its Mo to the face's Mo and bonding of its H to the face's Mo", "shortest_distances_Å": {"its H to the face's Mo": 1.87, "its Mo to the face's Mo": 2.71}, "height_of_its_Mo_above_the_undisturbed_layer's_highest_heavy_atom_Å": 0.0, "bader_charge_of_the_bound_molecule_e": -0.89, "binding_energy_eV": {"r²SCAN+rVV10": -2.22, "rev-vdW-DF2": -1.93, "optB88-vdW": -2.09, "spread": "0.29 eV (13%)"}, "vibrations": "estimated", "desorption": {"log10_prefactor_per_second_at_250_C": 16.5, "log10_rate_constant_per_second": {"r²SCAN+rVV10": [-10.0, -4.9, -1.5], "rev-vdW-DF2": [-6.6, -2.2, 0.8], "optB88-vdW": [-8.4, -3.6, -0.4], "spread": [3.4, 2.7, 2.3]}}}, "fastest_reaction_by_r²SCAN+rVV10_at_250_C": {"equation": "MoCp₂H₂ → MoH(C₅H₅)₂* + H*", "doubts": ["Some of these results are doubtful; see the notes after them."], "sort": "scission of its Mo–H bond", "lengths_at_its_top_Å": {"Mo–H, parting": 2.29}, "reaction_energy_eV": {"r²SCAN+rVV10": -2.59, "rev-vdW-DF2": -2.19, "optB88-vdW": -2.04, "spread": "0.55 eV (21%)"}, "vibrations": "estimated", "log10_prefactor_per_second_at_250_C": 9.8, "notes_on_the_results": {"doubts": ["By r²SCAN+rVV10 at 250 °C its H could return within a second, so its rate holds only if that H is carried off."]}}}, "SiO₂": "It wasn't calculated, since this layer isn't shown to stay at any of these temperatures, by any of the methods."}, "comparison": {"about": "These are calculated steps on ideal slabs, and no forecast of whether or where a film grows, even where the methods agree. A rule that we built on such steps called 22 of 50 published cases of selective deposition rightly (44%), where always saying “no selectivity” gets 25. What follows comes from the same states as the rates above. The precursor's uptake is how often an empty site gains it for at least a second. Where the bound molecule stays that long, every collision is assumed to count, less any that a calculated saddle before that state turns back. Otherwise it's the collisions times the chance of its likeliest reaction that leaves its central atom there. It has a range where a product can fall back or carry that atom off, or where the whole molecule, if it ignored its neighbours, would fill most sites but leaves within a second, as the further step that uses that state up takes a second or no time. Where r²SCAN+rVV10 has a by-product leave within that second, its calculated exit is the further step, and gives no range. By our own criterion the inhibitor stays where a lone molecule takes the layer's form within 100 s at 100 Pa, and then can't return to the gas within a second. A form that loses an H to a metal, or an acidic one to a bare metallic nitride's N or a metal's adsorbed O (whose hop to the metal is assumed), stays instead unless it's over 0.2 eV uphill in free energy, with that H adsorbed or gone as H₂ at 0.1 Pa, and always where we lack the H's energy. The layer is then taken to be complete, unless heat removes one of its molecules, or takes one over the top of a scission on a metal (other than a β hydrogen's), within a second, which may only thin it, and the precursor then has no rate. Nor has it where a form that wouldn't last crosses such a top, or loses one of two fragments other than H, sooner than it returns to the gas. Otherwise, where no form stays the surface is taken to be clean, though a few molecules may still break there, and where only another form does, whose layer wasn't calculated, the precursor has no rate. A layer is full by our own cut-off on what a further molecule gains, and a missing molecule's site is as it was before the inhibitor came. Further bonds, cross-links and reactions of a molecule's leftover ligands are left out, and only a few sorts of loss were searched. A form that has given off a by-product is assumed not to return, though on a hydroxylated oxide it might, by taking a neighbouring OH's proton.", "the_inhibitor's_fate": {"Mo(110)": {"note": "These leave out its decomposition, which has no calculated rate.", "r²SCAN+rVV10": ["stays unless it decomposes", "stays unless it decomposes", "stays unless it decomposes"], "rev-vdW-DF2": ["stays unless it decomposes", "stays unless it decomposes", "stays unless it decomposes"], "optB88-vdW": ["stays unless it decomposes", "stays unless it decomposes", "stays unless it decomposes"]}, "SiO₂": {"r²SCAN+rVV10": ["reacts too slowly to stay", "reacts too slowly to stay", "reacts too slowly to stay"], "rev-vdW-DF2": ["reacts too slowly to stay", "reacts too slowly to stay", "reacts too slowly to stay"], "optB88-vdW": ["reacts too slowly to stay", "reacts too slowly to stay", "reacts too slowly to stay"], "HSE06-D3(BJ)": ["reacts too slowly to stay", "reacts too slowly to stay", "reacts too slowly to stay"], "ωB97M-V": ["reacts too slowly to stay", "reacts too slowly to stay", "reacts too slowly to stay"]}}, "log10_of_the_precursor's_uptake_on_Mo(110)_over_that_on_SiO₂": {"without the inhibitor": {"r²SCAN+rVV10": ["0.0 to 7.5", 6.9, 6.5], "rev-vdW-DF2": ["4.5 to 7.5", 6.9, 6.5], "optB88-vdW": ["0.0 to 2.9", 3.2, 3.4], "spread": [4.6, 3.7, 3.1]}}, "at_250_C": {"the inhibitor": "By r²SCAN+rVV10, on Mo(110) the inhibitor stays unless it decomposes, and on SiO₂ it reacts too slowly to stay. On Mo(110) no rate is given for the layer's loss by heat. On SiO₂ the inhibitor would react in about 10^4.9 s, so a longer dose or a slightly lower barrier would leave some of it. On SiO₂ the inhibitor's own barrier is rough, as its top is no saddle. The film's own surface is like Mo(110), so in this model further doses of the inhibitor would fare on the film as they do there.", "without the inhibitor": "By r²SCAN+rVV10, on Mo(110) the precursor binds by 3.6 eV and stays, and is assumed to be taken up at every collision, which is an upper limit, as any barrier on its way in is left out. On Mo(110) its bound state already has a bond far longer than in the gas, and so is partly reacted. On SiO₂ the precursor is taken up by reacting (O–H* + MoCp₂H₂ → O–MoH(C₅H₅)₂* + H₂), at about 10^-3 s⁻¹. Its calculated uptake is at least tenfold faster on Mo(110) by all 3 methods. It's over 1 s⁻¹ on both by optB88-vdW."}}, "run_times": {"about": "Measured hours of all the calculations that this pair draws on, most of which other records share. A card is a GPU.", "programs": ["dft", "dft", "PET-MAD-S 1.6.0", "simple-dftd3 1.7"], "r²SCAN+rVV10": {"core_hours": 1424.35, "card_hours": 0.94}, "rev-vdW-DF2": {"core_hours": 154.9}, "optB88-vdW": {"core_hours": 132.56}, "HSE06-D3(BJ)": {"core_hours": 4.56, "card_hours": 0.15}, "ωB97M-V": {"core_hours": 9.71, "card_hours": 0.31}, "searches, and other runs": {"core_hours": 479.98, "card_hours": 0.29}}}